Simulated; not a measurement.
{"title": "The residual resistivity of OsAl (CsCl type) with a long-range order of 0.75", "composition, at.%": {"Al": 50.0, "Os": 50.0}, "the perfect crystal": "OsAl (CsCl type), Pm-3m (221)", "series": ["The residual resistivity of OsAl (CsCl type) as it loses its order", "The residual resistivity of aluminides with a long-range order of about 0.75"], "method": "The Kubo–Greenwood formula, summed by our own script on the levels and velocities of plane-wave PAW DFT in VASP 6.6.1, in PBEsol, r²SCAN and LDA, all on structures that PBEsol relaxed at 400 eV on 2×2×2 k-points. Each method has one self-consistent run on each cell, on 8 other inequivalent k-points, at 400 eV, with a Gaussian smearing of 0.1 eV and the PBE PAW datasets Al and Os. The moments are collinear and began parallel, but were free to turn over, and no other magnetic order was tried. Each spin's resistivity is fitted alone, and the two are combined in parallel, as if no spin flipped. PBEsol comes first, since r²SCAN tends to overestimate metals' moments. Since weak moments are easily lost, each run's charge first settled without spin, and moments of 1.2 μB on each Os then had 20 steps of plain mixing, before Pulay's. The atoms' relaxation had no spin. The perfect crystal was run without spin. A periodic cell conducts perfectly by itself, so each one's conductivity, as a mean over directions, was summed with an added scattering rate η of 0.1 to 0.5 eV (a Lorentzian's half width), and fitted to 1/(ρ + aη) + cη. The result is the cells' mean ρ, and the extrapolation is our own. The atoms are at rest, so it leaves out phonons, as well as grain boundaries, surfaces, spin–orbit coupling and localisation beyond the cell.", "structures found by": "Three supercells of different shapes each had 106 Al and 106 Os sites. In each, 13 random atoms of each element swapped places. The long-range order is 1 less the shares of each element's sites that hold the other, so that 0 is random. Each cell was shaken and relaxed on the learned potential PET-MAD, and PBEsol then relaxed its atoms and its cell. The disorder is frozen in, and wasn't annealed. We didn't calculate whether the crystal would hold so much, or would hold it in this form, so a real film may instead have other defects, clusters or a second phase.", "our tests": "We compared about 680 of our results with about 3 defects for each 100 sites, in PBEsol, with the dilute limit by another method and program, which they needn't match exactly. In hosts with ample carriers, about 530 defects with no spin gave a median of 0.99 times that limit, with four fifths between 0.78 and 1.22 times, and all between 0.3 and 2.5. Another 70 weak scatterers, whose limit is under 5 µΩ·cm, gave 0.8 to 2.3 times, and 34 that were run with spin 0.2 to 1.9. In semimetals and other hosts with few carriers, 46 gave 0.1 to 3.3 times. That leaves out the cases that we call unresolved and ten whose guests lay in another place, and no larger amount was compared. The functionals share these errors, so their spread is no bound on them.", "lab check": "This method narrowly passed its lab check on crystals. r²SCAN (or PBEsol, for three with moments) was off by a factor of 1.32 on average, where our limit for passing is 1.35, against the measured residual resistivities of 21 crystals with 2 to 26% of vacancies or solutes. It gave 0.6 to 1.3 times the measured value, but 3.5 times for one nitride whose perfect crystal is unstable. It put in the right order all ten pairs that differ only in amount, and whose measured values differ by over 20%. None had interstitials or exchanged atoms, and none was of NiAl, TiN, Ru, Mo, Rh or Ir.", "doubts": ["Its moments began parallel, and its electrons' spins never flip. Unaligned moments or spin–orbit coupling could raise the value. r²SCAN tends to overestimate metals' moments.", "Spin–orbit coupling, which these values lack, raised the resistivity of a lone defect of their sort by 22% in our other runs."], "results": {"PBEsol": {"the residual resistivity, in µΩ·cm": 145, "the same from each cell alone, µΩ·cm": [148, 153, 133], "the same from η of 0.2 to 0.6 eV, µΩ·cm": 145, "the same for each spin alone, along the starting moments and against them, as a mean over the cells with spin, µΩ·cm": [290, 290], "the same for the perfect crystal, which should give zero, µΩ·cm": 0.2, "states at the Fermi level, per eV and atom": 0.56, "the perfect crystal's states there": 0.64, "energy over the perfect crystal, eV per atom": 0.109, "mean and largest size of an atom's moment, μB": [0.01, 0.93], "each cell's net moment and the sum of its atoms' moments' sizes, μB": [[0.7, 1.2], [1.8, 3.0], [0.0, 0.0]]}, "r²SCAN": {"the residual resistivity, in µΩ·cm": 153, "the same from each cell alone, µΩ·cm": [154, 162, 144], "the same from η of 0.2 to 0.6 eV, µΩ·cm": 154, "the same for each spin alone, along the starting moments and against them, as a mean over the cells with spin, µΩ·cm": [310, 310], "the same for the perfect crystal, which should give zero, µΩ·cm": 0.2, "states at the Fermi level, per eV and atom": 0.48, "the perfect crystal's states there": 0.61, "energy over the perfect crystal, eV per atom": 0.113, "mean and largest size of an atom's moment, μB": [0.04, 1.37], "each cell's net moment and the sum of its atoms' moments' sizes, μB": [[5.6, 8.7], [10.5, 12.0], [5.1, 7.3]]}, "LDA": {"the residual resistivity, in µΩ·cm": 143, "the same from each cell alone, µΩ·cm": [146, 150, 132], "the same from η of 0.2 to 0.6 eV, µΩ·cm": 143, "the same for each spin alone, along the starting moments and against them, as a mean over the cells with spin, µΩ·cm": [280, 290], "the same for the perfect crystal, which should give zero, µΩ·cm": 0.2, "states at the Fermi level, per eV and atom": 0.56, "the perfect crystal's states there": 0.63, "energy over the perfect crystal, eV per atom": 0.114, "mean and largest size of an atom's moment, μB": [0.0, 0.5], "each cell's net moment and the sum of its atoms' moments' sizes, μB": [[0.1, 0.2], [1.0, 1.2], [0.0, 0.0]]}}, "the methods' range, as % of their mean": 7, "the relaxed cells, in PBEsol": {"density, g/cm³": 13.1, "the perfect crystal's density, g/cm³": 13.4, "swelling over the perfect crystal with as many sites, % by volume (unsure by 0.5 points or more)": 2.1, "the largest principal strain of any cell against the perfect crystal, at equal volumes, % (unsure by up to 2 points)": 0.7, "rms move of the atoms from their sites, Å": 0.13, "shortest and typical distance from an atom of the first element to the nearest of the second, Å": {"Al–Al": [2.53, 2.71], "Al–Os": [2.46, 2.55], "Os–Os": [2.49, 2.67]}}, "the first cell": {"vectors, Å": [[-0.005, -12.052, 6.024], [2.996, -6.02, -12.038], [15.119, 3.031, 3.034]], "atoms, Å": [["Al", 18.04, -8.95, -5.96], ["Al", 18.09, -15.04, -2.99], ["Al", 2.96, -15.05, -6.0], ["Al", 3.07, -15.07, -3.09], ["Al", 3.02, -12.12, -6.03], ["Al", 3.1, -12.0, -2.99], ["Al", 3.09, -12.0, 0.04], ["Al", 2.96, -12.09, 2.92], ["Al", 4.52, -10.6, 4.43], ["Al", 3.02, -9.16, -8.92], ["Al", 3.06, -8.91, -6.1], ["Al", 3.03, -8.97, -2.99], ["Al", 2.92, -8.99, 2.98], ["Al", 2.92, -5.91, -8.95], ["Al", 3.02, -6.11, -6.13], ["Al", 2.98, -6.09, -2.93], ["Al", 2.92, -6.07, 2.95], ["Al", 7.56, -10.76, -7.47], ["Al", 3.12, -2.95, -6.03], ["Al", 3.06, -2.92, -2.91], ["Al", 3.09, -3.04, -0.04], ["Al", 3.07, -0.02, 0.02], ["Al", 5.94, -15.11, -3.1], ["Al", 7.42, -13.66, -1.44], ["Al", 5.94, -12.07, -5.91], ["Al", 5.95, -11.95, -3.08], ["Al", 5.93, -11.91, 0.02], ["Al", 6.09, -12.1, 2.89], ["Al", 7.68, -10.71, 4.6], ["Al", 5.98, -9.21, -9.02], ["Al", 7.56, -7.33, -7.48], ["Al", 5.92, -9.01, -5.96], ["Al", 6.05, -9.05, -3.08], ["Al", 6.03, -9.05, 0.0], ["Al", 7.68, -7.45, 4.64], ["Al", 6.04, -9.01, 6.03], ["Al", 6.06, -5.84, -9.03], ["Al", 6.12, -5.97, -3.06], ["Al", 6.06, -6.0, 0.01], ["Al", 6.16, -6.03, 2.91], ["Al", 6.04, -2.99, -3.02], ["Al", 5.98, -3.05, 0.04], ["Al", 6.13, -3.05, 2.95], ["Al", 5.98, -0.13, 0.21], ["Al", 9.18, -15.09, -3.11], ["Al", 9.06, -12.08, -5.85], ["Al", 9.12, -11.99, -0.01], ["Al", 9.15, -9.04, -5.9], ["Al", 9.05, -8.99, -3.0], ["Al", 9.07, -9.03, 0.0], ["Al", 9.09, -9.04, 2.95], ["Al", 9.25, -9.06, 6.15], ["Al", 9.18, -5.96, -9.12], ["Al", 9.18, -5.93, -5.94], ["Al", 9.08, -6.06, -2.98], ["Al", 9.01, -6.05, -0.08], ["Al", 10.62, -4.46, 1.5], ["Al", 9.06, -5.99, 2.98], ["Al", 9.21, -3.04, -6.03], ["Al", 8.99, -3.0, -0.05], ["Al", 8.98, -2.99, 3.12], ["Al", 9.19, -0.11, 0.13], ["Al", 12.08, -15.11, -3.03], ["Al", 12.14, -11.92, -5.91], ["Al", 12.12, -12.02, -2.99], ["Al", 12.09, -11.99, -0.03], ["Al", 12.09, -12.01, 3.08], ["Al", 12.03, -9.05, -5.99], ["Al", 12.05, -9.05, -2.97], ["Al", 12.07, -8.97, 0.01], ["Al", 11.99, -9.02, 3.05], ["Al", 12.0, -8.96, 5.95], ["Al", 12.07, -6.05, -9.02], ["Al", 12.05, -6.04, -6.02], ["Al", 12.06, -5.98, -2.97], ["Al", 12.12, -6.05, -0.06], ["Al", 12.1, -6.08, 3.12], ["Al", 12.05, -6.02, 6.02], ["Al", 12.13, -3.05, -6.04], ["Al", 12.12, -3.01, -2.99], ["Al", 12.19, -2.96, -0.02], ["Al", 12.14, -2.92, 3.13], ["Al", 12.05, -0.06, -0.01], ["Al", 13.53, 1.5, 1.46], ["Al", 11.97, -0.14, 3.04], ["Al", 16.49, -4.61, -7.38], ["Al", 15.1, -11.97, -2.95], ["Al", 14.98, -12.08, -0.02], ["Al", 16.63, -10.59, 1.43], ["Al", 14.96, -11.99, 3.05], ["Al", 15.07, -8.99, -5.97], ["Al", 15.03, -9.07, -2.98], ["Al", 16.63, -7.49, -1.52], ["Al", 14.99, -8.97, 0.05], ["Al", 15.19, -9.0, 5.99], ["Al", 14.98, -6.14, -5.89], ["Al", 15.04, -5.9, -3.05], ["Al", 15.0, -5.97, 0.05], ["Al", 15.03, -5.98, 3.02], ["Al", 15.02, -2.89, -5.92], ["Al", 15.05, -3.03, -3.08], ["Al", 1.56, -4.51, -4.55], ["Al", 15.01, -2.99, 0.07], ["Al", 15.03, -2.99, 3.02], ["Al", 15.13, -0.01, 0.01], ["Al", 4.58, -7.49, -10.4], ["Os", 4.56, -10.58, -7.5], ["Os", 4.48, -16.66, -4.57], ["Os", 4.52, -13.58, -4.54], ["Os", 4.58, -13.56, -1.51], ["Os", 4.4, -10.48, -4.54], ["Os", 4.48, -10.47, -1.49], ["Os", 4.51, -10.45, 1.61], ["Os", 4.63, -7.49, -7.64], ["Os", 4.53, -7.44, -4.51], ["Os", 4.62, -7.51, -1.58], ["Os", 3.06, -8.8, 0.02], ["Os", 4.62, -7.58, 1.64], ["Os", 4.48, -7.49, 4.5], ["Os", 4.47, -4.51, -7.58], ["Os", 4.36, -4.52, -4.46], ["Os", 4.52, -4.55, -1.54], ["Os", 3.07, -6.23, 0.03], ["Os", 4.5, -4.56, 1.54], ["Os", 4.56, -13.57, 1.5], ["Os", 4.58, -1.38, -1.5], ["Os", 4.41, -1.54, 1.68], ["Os", 7.54, -16.53, -4.55], ["Os", 6.07, -15.07, -6.09], ["Os", 7.54, -13.54, -4.44], ["Os", 7.53, -10.51, -4.59], ["Os", 7.55, -10.57, -1.53], ["Os", 7.56, -10.57, 1.51], ["Os", 7.54, -7.48, -4.63], ["Os", 7.5, -7.54, -1.52], ["Os", 7.53, -7.58, 1.48], ["Os", 6.25, -9.08, 3.31], ["Os", 10.63, -13.57, -4.59], ["Os", 7.64, -4.46, -7.58], ["Os", 6.01, -5.82, -5.96], ["Os", 7.68, -4.46, -4.5], ["Os", 7.55, -4.46, -1.57], ["Os", 7.61, -4.53, 1.48], ["Os", 7.46, -4.62, 4.55], ["Os", 5.97, -3.24, -5.97], ["Os", 7.52, -13.58, 1.28], ["Os", 7.48, -1.43, -1.42], ["Os", 7.58, -1.55, 1.52], ["Os", 10.42, -7.52, -7.5], ["Os", 7.62, -10.57, 7.37], ["Os", 10.59, -13.52, -1.52], ["Os", 10.52, -10.59, -4.41], ["Os", 8.99, -12.14, -2.87], ["Os", 10.57, -10.49, -1.48], ["Os", 10.57, -10.58, 1.53], ["Os", 9.05, -12.22, 2.95], ["Os", 10.48, -10.6, 4.52], ["Os", 10.6, -7.51, -4.48], ["Os", 10.56, -7.51, -1.48], ["Os", 10.55, -7.46, 1.5], ["Os", 10.45, -7.5, 4.53], ["Os", 13.64, -13.55, -4.45], ["Os", 10.6, -4.5, -7.55], ["Os", 10.58, -4.45, -4.44], ["Os", 10.55, -4.46, -1.48], ["Os", 10.57, -4.51, 4.49], ["Os", 10.64, -1.48, -4.58], ["Os", 9.04, -2.76, -3.01], ["Os", 10.61, -1.52, -1.46], ["Os", 10.59, -1.66, 1.51], ["Os", 13.53, -7.56, -7.47], ["Os", 10.69, 1.49, 1.55], ["Os", 13.57, -13.58, -1.53], ["Os", 13.6, -10.51, -4.47], ["Os", 13.57, -10.51, -1.44], ["Os", 13.54, -10.47, 1.56], ["Os", 13.58, -10.49, 4.66], ["Os", 13.51, -7.55, -4.43], ["Os", 13.64, -7.49, -1.52], ["Os", 13.54, -7.49, 1.55], ["Os", 13.66, -7.57, 4.5], ["Os", 13.59, -7.58, 7.55], ["Os", 13.65, -4.53, -7.52], ["Os", 13.54, -4.51, -4.54], ["Os", 13.59, -4.5, -1.48], ["Os", 13.48, -4.5, 1.56], ["Os", 13.58, -4.5, 4.58], ["Os", 16.58, -10.51, -4.47], ["Os", 13.52, -1.44, -4.48], ["Os", 13.64, -1.49, -1.48], ["Os", 13.63, -1.38, 1.58], ["Os", 13.6, -1.41, 4.57], ["Os", 15.18, -15.07, -2.93], ["Os", 16.58, -13.54, -1.46], ["Os", 16.6, -10.45, -1.33], ["Os", 1.5, -13.57, 1.45], ["Os", 16.59, -7.51, -4.34], ["Os", 1.48, -10.49, -1.47], ["Os", 15.2, -9.11, 2.9], ["Os", 1.5, -10.47, 1.45], ["Os", 1.56, -10.56, 4.52], ["Os", 16.6, -4.5, -4.64], ["Os", 16.6, -4.47, -1.48], ["Os", 1.43, -7.53, -1.53], ["Os", 1.39, -7.52, 1.52], ["Os", 15.0, -6.06, 6.13], ["Os", 4.46, -13.55, -7.56], ["Os", 16.6, -1.33, -4.43], ["Os", 1.5, -4.54, -1.47], ["Os", 1.46, -4.54, 1.42], ["Os", 1.5, -1.51, -1.5], ["Os", 15.18, 0.23, 3.11]]}, "run_times": ["relaxations with the learned potential PET-MAD, and not DFT, 4 runs (212 atoms): 28 to 35 s each on 4 vCPUs (AMD EPYC).", "PBEsol relaxation, in VASP, 4 runs (212 atoms): 1,136 to 4,736 s each on 32 vCPUs (AMD EPYC, Intel Xeon).", "r²SCAN single point with optical matrix elements, in VASP, 6 runs (212 atoms): 2,227 to 34,268 s each on 32 vCPUs (AMD EPYC, Intel Xeon).", "PBEsol single point with optical matrix elements, in VASP, 6 runs (212 atoms): 1,222 to 7,319 s each on 32 vCPUs (AMD EPYC, Intel Xeon).", "LDA single point with optical matrix elements, in VASP, 6 runs (212 atoms): 1,393 to 7,765 s each on 32 vCPUs (AMD EPYC)."]}